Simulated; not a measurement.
{"formula": "Rb3GaS3", "space_group": "C2/m", "property": "Bader charges", "method": {"name": "r²SCAN+rVV10, with Bader's analysis of the density", "program": "our DFT code", "known_error": "In our tests on over 100 crystals, our DFT code's and VASP's mean charges of an element differed by 0.01 e in the median, and by about 0.3 e at most, in perchlorates, where our DFT code's match a calculation with all the electrons."}, "notes": ["Sites are numbered by element in the order of the structure's list, and are given only where an element's atoms differ by 0.05 e or more.", "A Bader charge is not an oxidation state: in a salt it's usually smaller, and in an alloy it also counts how the atoms share the space.", "Our own script averages the atoms' charges, and gives any maximum of the density on a bond between two like atoms of a non-metal or metalloid to those atoms.", "The remaining notes are on the crystal's structure and ground state.", "The gap in r²SCAN+rVV10 is typically 20 to 30% too narrow, by our tests."], "values": {"mean_charges_e": {"Rb": 0.81, "Ga": 1.27, "S": -1.23}, "charges_of_unlike_sites_e": {"S1": -1.17, "S2": -1.26}, "mean_basin_volumes_Å3": {"Rb": 29.3, "Ga": 13.0, "S": 37.6}}, "structure": {"cell": {"a": 8.773, "b": 13.055, "c": 7.757, "beta": 103.11}, "sites": [["Rb", "4g", 0, 0.1774, 0], ["Rb", "4h", 0, 0.2527, 0.5], ["Rb", "4i", 0.3879, 0, 0.1501], ["Ga", "4i", 0.1657, 0, 0.6503], ["S", "4i", 0.1008, 0, 0.3386], ["S", "8j", 0.2105, 0.3582, 0.2264]], "relaxed_in": "r²SCAN+rVV10", "starting_structure": "a calculated one, made by putting other elements into a structure from the Materials Project or the Crystallography Open Database and relaxing it with the learned potential PET-OMat"}, "ground_state": {"method": "r²SCAN+rVV10", "program": "our DFT code", "energy_above_hull_meV_per_atom": 0, "magnetic_order": "none"}, "run_times": {"this_property": ["Our DFT code, r²SCAN+rVV10 single point with Bader charges (14 atoms, 96 k-points): 8 s on 16 vCPUs (AMD EPYC)."]}}